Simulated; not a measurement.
{"formula": "CuHg2AlS4", "space_group": "I-4", "property": "point defect", "of": {"defect": "Li on Hg's site", "site": ["Hg", "2c", 0, 0.5, 0.25]}, "method": {"name": "HSE06 supercell at one k-point, with the atoms held where r²SCAN left them after a search in PBEsol, and corrected for its size", "program": "VASP 6.6.1, with our DFT code for the band gap and the permittivities, and pydefect 0.10.1 for the correction"}, "notes": ["Only the nearest neighbours are listed, so longer bonds may be left out.", "A shallow level's depth isn't the hybrid's own, since the model takes its mass and permittivity from the study in r²SCAN.", "The remaining notes are on the crystal's structure and ground state.", "r²SCAN puts Cu's and Ag's filled d levels too high, so such a compound's gap is typically 0.6 to 1.1 eV too narrow, and can close."], "caution": "Some of these results are doubtful; see the notes after them.", "structure": {"cell": {"a": 5.648, "c": 10.938}, "sites": [["Cu", "2a", 0, 0, 0], ["Hg", "2b", 0, 0, 0.5], ["Hg", "2c", 0, 0.5, 0.25], ["Al", "2d", 0, 0.5, 0.75], ["S", "8g", 0.2057, 0.2531, 0.8745]], "relaxed_in": "r²SCAN", "starting_structure": "a calculated one from the Alexandria database"}, "values": {"host_band_gap_eV": 1.33, "stable_charges": [0, -1], "transition_levels": [{"charges": "0/-1", "above_valence_band_eV": 0.05, "below_conduction_band_eV": 1.29, "kind": "shallow acceptor"}]}, "ground_state": {"method": "r²SCAN", "program": "our DFT code", "energy_above_hull_meV_per_atom": 16, "magnetic_order": "none"}, "notes_on_the_results": {"notes": ["Charges from +1 to −1 were calculated, in a supercell of 48 atoms whose images lie 10.5 Å apart. There, at one mean-value k-point, away from Γ, VASP relaxed nine defect structures with PBEsol, and then, with r²SCAN, the best at each charge that the defect held. A relaxation stops, often at its first step in the second functional, once it is predicted to gain under 4 meV more in the first or 8 meV in the second, and that gain is counted. One that runs out of steps may have up to 50 meV left. The size correction (after Kumagai and Oba) uses a static permittivity of 14.1 to 19.0 by axis, from our DFT code's perturbation theory with r²SCAN. That functional gives this crystal a direct gap of only 0.50 eV, so the permittivity is a rough one, from a coarse k-mesh that avoids the points of high symmetry. Of two sites it is on the one that is lowest at a charge of −1, by 0.06 eV in PBEsol. Its other charges were started only there, and on another site its levels may differ.", "VASP then ran HSE06 on two of the defect's structures and on the perfect cell, with the atoms held. Those are the states that were stable in r²SCAN or might become so, and the hybrid hasn't tested any other charge. The valence-band top is the perfect cell's highest level, moved by r²SCAN's step from its k-point to the true top, and the gap of 1.3 eV is HSE06's by our DFT code. These values leave out spin–orbit coupling, which narrows the ground state's gap by 0.03 eV.", "As the Fermi level rises through the gap, the defect's charge goes from 0 to −1. (0/−1) is shallow: no deeper state of its hole was found, and a hydrogen-like model with a calculated band mass of 0.87 free-electron masses binds it by roughly 0.049 eV. No positive state was found to be stable in the gap.", "Counting from the valence-band top, the study from r²SCAN's energies, in the same gap, has (0/−1) shallow, about 0.049 eV from the valence-band top by a hydrogen-like model.", "At a charge of −1, it has 4 S at 2.48 Å, where Hg had 4 S at 2.58 Å.", "In HSE06 some of the charge is in a band at a charge of 0, so that state is left out.", "These further numbers aren't settled. A state at a charge of 0 isn't counted, since some of the charge is in a band. If it is counted, then by HSE06's own states, at 0 and −1, (0/−1) lies 0.20 eV above the valence-band top. The energy of so spread a hole depends on the cell. At its one k-point, the perfect crystal's highest filled level lies 0.09 eV below the valence-band top, and the hole gains up to 0.12 eV by exchange with itself."], "on_the_method": {"known_error": "Only two deep acceptors' levels were checked, which were 0.06 and 0.13 eV deeper than measured."}}, "run_times": {"this_property": ["Our DFT code, r²SCAN single point (8 atoms, 4×4×4 k-mesh): 11 s on 4 vCPUs (Intel Xeon Platinum 8259CL).", "Our DFT code, HSE06 single point with band energies (8 atoms, 5×5×5 k-mesh, bands at 1 k-point): 36 s on 16 vCPUs (AMD EPYC).", "Our DFT code, r²SCAN single point with band energies (8 atoms, 5×5×5 k-mesh, bands at 4 k-points): 7 s on 4 vCPUs (Intel Xeon).", "Our DFT code, r²SCAN DFPT permittivity and Born charges with their ground state (8 atoms, 4×4×4 k-mesh): 10 min on 4 vCPUs (Intel Xeon Platinum 8259CL).", "Our DFT code, r²SCAN DFPT Γ-point phonons with their ground state (8 atoms, 4×4×4 k-mesh): 30 min on 4 vCPUs (Intel Xeon Platinum 8259CL).", "pydefect, finite-size charge corrections, 9 runs: 2 to 6 s each on 4 vCPUs, summing to 28 s.", "Its runs, timed or not, include those on the perfect crystal, and the semilocal search for the defect's structures."]}}